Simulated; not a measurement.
{"formula": "ScTiNi2Sn2", "space_group": "R3m", "property": "Bader charges", "method": {"name": "r²SCAN, with Bader's analysis of the density", "program": "our DFT code", "known_error": "In our tests on over 100 crystals, our DFT code's and VASP's mean charges of an element differed by 0.01 e in the median, and by about 0.3 e at most, in perchlorates, where our DFT code's match a calculation with all the electrons."}, "notes": ["Sites are numbered by element in the order of the structure's list, and are given only where an element's atoms differ by 0.05 e or more.", "A Bader charge is not an oxidation state: in a salt it's usually smaller, and in an alloy it also counts how the atoms share the space.", "Our own script averages the atoms' charges, and gives any maximum of the density on a bond between two like atoms of a non-metal or metalloid to those atoms.", "Electrons between the atoms, as in an electride, count as an atom's unless the density has a maximum there.", "The values leave out spin–orbit coupling."], "values": {"mean_charges_e": {"Sc": 1.55, "Ti": 1.41, "Ni": -1.11, "Sn": -0.37}, "charges_of_unlike_sites_e": {"Sn1": -0.29, "Sn2": -0.45}, "mean_basin_volumes_Å3": {"Sc": 11.4, "Ti": 11.4, "Ni": 17.9, "Sn": 25.3}}, "structure": {"cell": {"a": 4.242, "c": 20.988}, "sites": [["Sc", "3a", 0, 0, 0], ["Ti", "3a", 0, 0, 0.4977], ["Ni", "3a", 0, 0, 0.1266], ["Ni", "3a", 0, 0, 0.6196], ["Sn", "3a", 0, 0, 0.2464], ["Sn", "3a", 0, 0, 0.7512]], "relaxed_in": "r²SCAN", "starting_structure": "a calculated one from the Materials Project"}, "ground_state": {"method": "r²SCAN", "program": "our DFT code", "energy_above_hull_meV_per_atom": 6, "magnetic_order": "none"}, "run_times": {"this_property": ["Our DFT code, r²SCAN single point with Bader charges (6 atoms, 864 k-points): 29 s on 4 vCPUs (AMD EPYC)."]}}